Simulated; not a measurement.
{"formula": "Pb6SeS5", "space_group": "C2/m", "property": "relaxed structure and formation energy", "method": {"name": "r²SCAN+rVV10", "program": "dft"}, "notes": ["A learned potential took the relaxation's first steps, and DFT finished it. No distortion of lower symmetry was looked for, except any that an order of spins or orbitals brings, so the crystal may be unstable against one.", "The values with spin–orbit coupling rest on a further run, with no atom moved. All the others leave it out. In our tests on four compounds of Pb, formation energies lay 0.12 eV per atom below measured enthalpies on average without the coupling, and 0.03 below with it.", "The hull is built from a list of measured and predicted phases of these elements, in the same method. Most of those were relaxed by a learned potential and then loosely by DFT, which in a few left the potential's cell as it was.", "Without spin–orbit coupling, which lowers free atoms of Tl, Pb, Bi and Po, the cohesive energy is too high.", "A label such as Pb1 counts that element's sites, in the structure's order.", "The formation energy is relative to fcc Pb, trigonal Se and orthorhombic S₈.", "Our list of phases has no other structure of this formula, so none was compared.", "Its two gaps alone don't show whether spin–orbit coupling has inverted the bands.", "Without spin–orbit coupling, the gap in r²SCAN+rVV10 of a compound of Pb, Bi or Po can be far wider than the real one, as it is in PbTe and Bi₂Te₃.", "With spin–orbit coupling a gap in r²SCAN+rVV10 is usually too narrow, unless the bands are inverted, so it needn't be nearer the real one than the gap without."], "caution": "Some of these results are doubtful; see the notes after them.", "structure": {"cell": {"a": 7.317, "b": 12.682, "c": 7.319, "beta": 109.51}, "sites": [["Pb", "4i", 0.2546, 0, 0.7455], ["Pb", "8j", 0.2459, 0.3303, 0.7476], ["Se", "2a", 0, 0, 0], ["S", "2d", 0, 0.5, 0.5], ["S", "4g", 0, 0.3321, 0], ["S", "4h", 0, 0.1639, 0.5]], "relaxed_in": "r²SCAN+rVV10", "before_relaxation": {"source": "a calculated one from the Alexandria database", "space_group": "C2/m", "cell": {"a": 7.39, "b": 12.807, "c": 7.392, "beta": 109.49}, "sites": [["Pb", "4i", 0.2545, 0, 0.7455], ["Pb", "8j", 0.2456, 0.3302, 0.7476], ["Se", "2a", 0, 0, 0], ["S", "2d", 0, 0.5, 0.5], ["S", "4g", 0, 0.3323, 0], ["S", "4h", 0, 0.1642, 0.5]]}}, "values": {"formation_energy_eV_per_atom": -0.667, "energy_above_hull_meV_per_atom": 3, "cohesive_energy_eV_per_atom": 3.73, "band_gap_eV": 0.58, "gap_is_direct": true, "least_direct_gap_eV": 0.58, "density_g_per_cm3": 7.69, "volume_Å3_per_atom": 26.67, "magnetic_order": "none", "formation_energy_with_spin_orbit_eV_per_atom": -0.55, "band_gap_with_spin_orbit_eV": 0.09, "least_direct_gap_with_spin_orbit_eV": 0.09, "dimensions_of_bonding": 3, "is_polar": false, "nearest_neighbours_Å": {"Pb–S": 2.93, "Pb–Se": 3.03}, "neighbours": {"Pb1": "5 S (1 at 2.93, 2 at 2.96 and 2 at 3.00 Å) and 1 Se at 3.04 Å [PbS₅Se octahedron]", "Pb2": "5 S (2 at 2.97, 1 at 2.98 and 2 at 3.00 Å) and 1 Se at 3.03 Å [PbS₅Se octahedron]", "Se": "6 Pb (4 at 3.03 and 2 at 3.04 Å)", "S1": "6 Pb (2 at 2.93 and 4 at 3.00 Å)", "S2": "6 Pb (2 at 2.97, 2 at 2.98 and 2 at 3.00 Å)", "S3": "6 Pb (2 at 2.96, 2 at 2.97 and 2 at 3.00 Å)"}, "lowest_mixture_of_other_formulas": [{"formula": "PbS", "space_group": "Fm-3m", "share_of_atoms": 0.833, "formation_energy_eV_per_atom": -0.671, "structure_is_from": "the Materials Project"}, {"formula": "PbSe", "space_group": "Fm-3m", "share_of_atoms": 0.167, "formation_energy_eV_per_atom": -0.669, "structure_is_from": "the Materials Project"}], "energy_above_that_mixture_meV_per_atom": 3}, "notes_on_the_results": {"notes": ["With a gap as narrow as this crystal's, r²SCAN+rVV10 can put the wrong valley lowest, as it does in Ge.", "Through its 1 Se and 5 S, each Pb shares edges with 12 Pb, and corners with 6 Pb (Pb–S/Se–Pb 177 to 180°).", "The relaxed crystal is itself among the listed phases, one from Alexandria.", "No moments survive from a start with parallel spins.", "The band gap is direct, at Γ."], "on_the_method": {"known_error": "On compounds with a large volume per atom in our tests, it missed measured formation enthalpies by 0.06 eV per atom and volumes by 1.7% on average. Its competing phases and elements may have used any of our builds. Put on one zero, their energies agreed within 0.13 meV per atom in nine of ten, but about one magnetic run in fifty ended in another state."}}, "run_times": {"relaxation_and_ground_state": ["The learned potential PET-MAD, first guess at the structure, which DFT may not use (12 atoms): 34 s on 4 vCPUs (AMD EPYC).", "r²SCAN+rVV10 single point, 2 runs (12 atoms): 17 s (36 k-points) and 18 s (3×3×3 k-mesh, spin-polarised) on 4 vCPUs (Intel Xeon).", "r²SCAN+rVV10 relaxation, 2 runs (12 atoms): 8 s (5×5×5 k-mesh, 2 steps) and 12 s (4×4×4 k-mesh, 6 steps) on 16 vCPUs (AMD EPYC).", "r²SCAN+rVV10 single point with band energies, 2 runs (12 atoms, 80 k-points): 23 s (bands at 32 k-points) and 44 s (bands at 129 k-points) on 16 vCPUs (Intel Xeon).", "r²SCAN+rVV10+SOC single point with band energies, 2 runs (12 atoms, 36 k-points): 14 s (with a search for the band edges over many further k-points) and 24 s (bands at 7 k-points) on 16 vCPUs.", "Together these used 38 vCPU-minutes."]}}